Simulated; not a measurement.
{"material": "amorphous Sb₂₃Te₇₇", "family": "selector and phase-change alloys", "design": {"base": "Te", "second": "Sb", "second_percent": 23, "third": null, "third_percent": 0, "fourth": null, "fourth_percent": 0}, "nominal_atomic_percent": {"Sb": 23.0, "Te": 77.0}, "method": "One cell of this glass, which learned potentials quenched from the melt and DFT then relaxed. One cell's values scatter about the glass's. The melts were cooled under a load, which was chosen to bring six trial glasses near their measured densities. So fast a quench leaves more disorder than a real glass has, and the composition may really crystallise or unmix. VASP then calculated the cells in r²SCAN+rVV10 at one k-point, without spin. A cell counts as relaxed if no force is over 0.15 eV/Å. A learned potential proposes how the ions follow a strain or a field, and directions in which it slides are pinned. That can leave one cell's modulus a fifth too high. The moduli are Voigt's averages, an upper bound. Neighbours are counted within 0.4 Å of the sum of their covalent radii but not across four-membered rings, and their means are over the atoms. The mean bond length averages each kind of bond's median. The formation energy is from the elements' crystals and molecules, whose runs had their own cutoff and k-meshes, with no correction. The electrons' responses are plain r²SCAN's. The spectrum is of independent electrons on a finer mesh, with the empty bands raised by HSE06's shift. Tauc's line is fitted where α is 100,000 to 400,000 per cm. The index is at 1550 nm, from that spectrum alone. The index leaves out the defects' absorption, below the Tauc gap or under 0.25 eV in r²SCAN. A nearly gapless cell's index can be a fifth from the others'.", "check_against_measurements": {"summary": "Against measurements on chalcogenide films and glasses, this method's mean error, and its root-mean-square error in a change, were: density 3% low and 4% (32 cases, and 1 with no value); Young's modulus 14% low and 20% (32 cases); index 7% high and 11% (18 cases); dielectric constant κ 4% high and 24% (8 cases, and 2 with no value); Tauc gap 22% low and 29% (27 cases). Over amorphous materials of all sorts, they were 1% high and 2% for 50 bond lengths, and 1% high and 13% for 53 coordination numbers. Between like materials the Tauc gap did no better than predicting no change. There were too few cases to judge dielectric constant κ. No formation energy or thermal conductivity was compared.", "properties": {"density": {"bar": "met", "least_change_taken_as_resolved": "10%"}, "Young's modulus": {"bar": "missed, with an error in a change of 20%, against a bar of 13% and 44% for predicting no change", "least_change_taken_as_resolved": "22%"}, "refractive index": {"bar": "missed, with an error in a change of 11%, against a bar of 3.5% and 22% for predicting no change", "least_change_taken_as_resolved": "13%"}, "mean bond length": {"bar": "missed, with an error in a change of 2.7% among films, against a bar of 2% and 22% for predicting no change", "least_change_taken_as_resolved": "4%"}, "mean coordination number": {"bar": "missed, with an error in a change of 13% (15% among films), against a bar of 10% and 69% for predicting no change", "least_change_taken_as_resolved": "17%"}}, "failed": {"Tauc gap, between like materials": "an error in a change of 29%, against a bar of 9% and 24% for predicting no change"}}, "atoms_in_the_cell": {"Sb": 24, "Te": 79}, "density_g_per_cm3": 5.782, "youngs_modulus_gpa": 22.26, "mean_coordination": 2.505, "mean_bond_length_angstrom": 2.889, "formation_energy_ev_per_atom": 0.048, "refractive_index": 4.93, "bulk_modulus_gpa": 17.893, "shear_modulus_gpa": 8.61, "hse06_gap_between_levels_at_gamma_ev": 0.388, "failures": ["It gave no response to a field. Its gap in r²SCAN is under 0.25 eV, which is too narrow for a finite field."], "structure_from_the_learned_potential": {"cubic_cell_side_angstrom": 15.273, "positions_angstrom": {"Sb": [[15.182, 14.49, 3.696], [4.917, 1.265, 3.668], [11.381, 1.297, 4.395], [10.147, 0.611, 12.95], [3.814, 11.926, 6.123], [8.133, 12.406, 5.433], [13.818, 8.335, 7.731], [9.836, 7.425, 9.963], [2.702, 6.194, 12.998], [11.343, 4.932, 12.681], [14.31, 12.911, 14.37], [3.099, 12.493, 13.316], [4.76, 3.593, 8.286], [1.914, 14.998, 1.642], [8.247, 3.439, 10.124], [12.709, 2.582, 0.139], [9.458, 5.577, 4.756], [11.382, 11.47, 8.461], [7.947, 11.317, 13.471], [7.194, 14.818, 10.531], [0.998, 0.563, 12.415], [6.144, 8.521, 5.334], [0.85, 8.523, 0.819], [8.672, 3.146, 0.828]], "Te": [[1.942, 3.413, 9.911], [14.938, 0.522, 14.991], [2.586, 6.278, 0.555], [9.304, 11.849, 10.625], [7.039, 5.998, 10.996], [0.831, 7.869, 5.491], [4.413, 12.284, 10.561], [10.887, 7.328, 6.817], [5.954, 10.986, 3.987], [7.461, 14.325, 13.357], [11.606, 13.37, 12.598], [5.916, 4.723, 3.275], [5.279, 4.754, 13.647], [5.876, 1.23, 0.755], [7.052, 6.011, 1.024], [2.563, 0.6, 9.716], [11.242, 4.903, 9.864], [11.196, 10.193, 3.971], [5.787, 11.733, 0.071], [11.977, 4.725, 3.798], [10.275, 13.961, 7.189], [13.048, 13.398, 1.88], [13.815, 6.86, 15.18], [2.996, 9.92, 2.6], [13.414, 10.646, 2.35], [3.828, 5.147, 6.011], [9.044, 10.864, 2.181], [0.971, 3.688, 12.699], [14.926, 6.694, 12.159], [13.916, 1.76, 3.268], [4.483, 9.465, 7.407], [3.773, 3.018, 15.224], [11.633, 13.761, 4.751], [9.289, 9.631, 6.666], [0.486, 6.224, 9.465], [1.211, 8.912, 8.908], [14.793, 13.506, 7.47], [8.824, 3.718, 13.06], [9.778, 0.686, 10.107], [1.047, 5.05, 6.117], [15.192, 9.623, 11.944], [0.07, 0.859, 8.417], [5.664, 9.962, 11.515], [3.996, 0.909, 6.569], [10.367, 11.683, 15.146], [15.054, 4.303, 0.298], [2.403, 2.579, 2.998], [12.284, 9.054, 10.11], [12.633, 2.291, 12.537], [8.894, 7.451, 2.706], [8.182, 3.079, 3.708], [10.323, 0.677, 1.072], [2.08, 12.319, 8.624], [1.457, 12.25, 0.633], [6.4, 12.894, 7.591], [7.732, 15.068, 4.412], [12.873, 4.537, 6.538], [5.136, 6.381, 9.03], [1.35, 10.934, 4.672], [7.712, 8.259, 13.88], [1.372, 1.548, 5.497], [13.462, 10.771, 6.356], [7.973, 14.422, 1.662], [12.056, 1.906, 7.129], [0.633, 12.862, 11.842], [3.983, 7.515, 3.695], [14.679, 7.444, 3.084], [10.257, 8.025, 12.772], [3.534, 0.082, 13.503], [6.928, 0.503, 7.379], [5.863, 2.047, 11.055], [4.041, 13.892, 3.301], [7.417, 3.55, 7.214], [4.855, 9.107, 0.03], [10.975, 4.89, 0.819], [7.648, 9.904, 9.463], [13.466, 9.995, 14.122], [13.076, 13.376, 9.941], [2.601, 9.357, 13.361]]}}, "structure_relaxed_by_dft": {"cubic_cell_side_angstrom": 15.515, "positions_angstrom": {"Sb": [[15.419, 14.85, 3.853], [5.06, 1.346, 3.639], [11.776, 1.353, 4.551], [10.424, 0.532, 13.019], [4.061, 12.056, 6.564], [8.168, 12.739, 5.518], [13.509, 8.096, 7.801], [9.585, 7.628, 10.278], [2.843, 5.859, 13.114], [11.37, 5.036, 12.803], [14.597, 13.176, 14.741], [3.209, 12.708, 13.828], [4.659, 3.815, 8.488], [2.006, 15.258, 1.865], [8.325, 3.561, 10.309], [13.08, 2.708, 0.023], [9.678, 5.643, 4.937], [11.46, 11.728, 8.537], [8.137, 11.245, 13.888], [7.586, 15.003, 10.593], [0.812, 0.439, 12.374], [6.216, 8.715, 5.43], [0.795, 8.788, 0.78], [8.922, 3.146, 0.831]], "Te": [[2.18, 3.188, 10.136], [15.28, 0.478, 15.078], [2.679, 6.651, 0.348], [9.442, 12.123, 10.568], [6.939, 5.908, 11.456], [0.3, 7.651, 5.432], [4.713, 12.805, 10.975], [10.361, 7.498, 7.027], [5.964, 11.215, 4.135], [7.803, 14.559, 13.372], [11.974, 13.528, 12.782], [6.303, 4.479, 3.574], [5.003, 4.233, 14.127], [5.95, 0.976, 0.761], [7.229, 6.074, 1.445], [2.746, 0.399, 9.757], [11.055, 5.124, 9.947], [11.616, 10.434, 4.258], [6.008, 11.887, 0.186], [12.336, 4.915, 4.135], [10.403, 14.224, 7.226], [13.418, 13.591, 2.033], [14.007, 7.708, 14.957], [2.808, 10.186, 3.065], [13.783, 10.806, 2.429], [3.839, 5.507, 6.255], [9.292, 11.067, 2.524], [0.818, 3.837, 13.183], [15.273, 6.866, 12.117], [14.208, 1.824, 3.209], [4.644, 9.526, 7.674], [3.452, 2.348, 15.495], [11.848, 14.03, 4.821], [9.263, 10.075, 6.396], [0.59, 5.943, 9.441], [0.788, 8.553, 8.547], [15.187, 13.347, 7.657], [8.948, 3.665, 13.242], [10.081, 0.827, 10.196], [1.062, 5.046, 6.103], [15.407, 9.61, 11.523], [0.292, 0.497, 8.306], [5.767, 10.273, 11.543], [4.28, 1.226, 6.66], [10.471, 11.606, 0.099], [15.215, 4.647, 0.227], [2.576, 2.675, 3.085], [12.139, 9.106, 10.179], [12.869, 2.521, 12.634], [9.027, 7.621, 2.961], [8.656, 2.918, 3.727], [10.551, 0.66, 0.947], [2.556, 12.564, 9.095], [1.545, 12.531, 0.803], [6.443, 13.493, 7.588], [7.957, 15.391, 4.331], [13.286, 4.522, 6.709], [5.125, 6.521, 9.471], [1.429, 11.177, 5.252], [7.61, 8.347, 14.25], [1.529, 1.562, 5.752], [13.781, 10.573, 6.432], [8.264, 14.68, 1.598], [12.648, 1.832, 7.219], [0.786, 13.057, 12.256], [3.962, 7.766, 3.836], [14.667, 7.497, 2.743], [10.155, 8.154, 13.07], [3.486, 0.484, 13.133], [7.224, 1.172, 7.295], [5.983, 1.93, 10.923], [3.966, 14.225, 3.687], [7.438, 4.01, 7.413], [4.682, 9.379, 0.103], [11.193, 4.858, 0.729], [7.589, 10.325, 9.405], [13.576, 10.197, 13.668], [13.326, 13.304, 10.173], [2.709, 9.858, 13.482]]}}, "run_times": ["melt and quench on a learned NEP in LAMMPS, and an anneal on PET-MAD-S 1.6, 6 runs (97 to 103 atoms): 736 to 1,115 s each on 4 vCPUs (AMD EPYC, Intel Xeon).", "r²SCAN+rVV10 relaxation in VASP, 5 runs (97 to 103 atoms): 1,164 to 1,839 s each on 16 vCPUs (AMD EPYC, Intel Xeon).", "a step, with no result, 4 runs: 85 to 162 s each on 16 vCPUs (AMD EPYC, Intel Xeon).", "r²SCAN+rVV10 elastic constants in VASP, 5 runs (97 to 103 atoms): 1,075 to 1,729 s each on 16 vCPUs (AMD EPYC, Intel Xeon).", "HSE06 levels in VASP, 4 runs (97 to 103 atoms): 198 to 312 s each on 16 vCPUs (AMD EPYC, Intel Xeon).", "r²SCAN optical spectrum in VASP, 4 runs (97 to 103 atoms): 536 to 1,125 s each on 16 vCPUs (AMD EPYC, Intel Xeon)."]}